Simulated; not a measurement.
{"series": "Loss of NC4H8 from MCl2(NC4H8) as a radical, in the gas", "what_changes": "the central atom, M", "about": "These values are gathered from the members' own records, and the series may have further members that aren't given here. A pair of members is compared in the methods that have both. The methods disagree on it if two put it in opposite orders, each by more than any stated margin, and it's otherwise too close to tell if one is within that margin. Signs are counted likewise. A percentage is null where the mean size is within the margin. Agreement between methods doesn't show that they're right.", "quantities": [{"quantity": "the reaction's enthalpy at 298 K, in kJ/mol", "methods_and_checks": ["Single points, in Gaussian bases, on PBE0-D3(BJ) structures, with shared vibrational and spin–orbit terms. CCSD(T) is in a triple-zeta basis, with MP2's correction to quadruple zeta. A member may never have been made. The check that follows covers only the members that are marked as within it. On 36 measured main-group bond enthalpies (nearly all to H, halogens or alkyls, and none of them to Ga or In), ωB97M-V is off by a mean of 10 kJ/mol (3.1%), and passes the marks that were set beforehand."], "members": [{"member": "BCl2(NC4H8)", "ωB97M-V": 531.6, "PBE0-D3(BJ)": 506.7, "r²SCAN-D4": 484.6, "ωB97M(2)": 533.8, "CCSD(T)": 525.5}, {"member": "AlCl2(NC4H8)", "ωB97M-V": 388.6, "PBE0-D3(BJ)": 361.3, "r²SCAN-D4": 352.1, "ωB97M(2)": 389.2, "CCSD(T)": 390.1}, {"member": "GaCl2(NC4H8)", "ωB97M-V": 298.7, "PBE0-D3(BJ)": 285.6, "r²SCAN-D4": 274.0, "ωB97M(2)": 313.3, "CCSD(T)": 317.0}, {"member": "InCl2(NC4H8)", "ωB97M-V": 224.6, "PBE0-D3(BJ)": 207.3, "r²SCAN-D4": 194.4, "ωB97M(2)": 235.0, "CCSD(T)": 232.9}], "agreement": {"margin": 4.0, "all methods": {"on_each_member's_sign": {"agree": 4, "disagree": 0}, "on_each_pair's_order": {"agree": 6, "disagree": 0}}, "PBE0-D3(BJ) against ωB97M-V": {"on_each_member's_sign": {"agree": 4, "disagree": 0}, "on_each_pair's_order": {"agree": 6, "disagree": 0}, "mean_difference": -20.6, "mean_absolute_difference_as_percent_of_the_mean_size": 5.7, "mean_absolute_difference_in_changes_between_members_as_percent_of_their_mean_size": 5.0}, "r²SCAN-D4 against ωB97M-V": {"on_each_member's_sign": {"agree": 4, "disagree": 0}, "on_each_pair's_order": {"agree": 6, "disagree": 0}, "mean_difference": -34.6, "mean_absolute_difference_as_percent_of_the_mean_size": 9.6, "mean_absolute_difference_in_changes_between_members_as_percent_of_their_mean_size": 7.2}, "ωB97M(2) against ωB97M-V": {"on_each_member's_sign": {"agree": 4, "disagree": 0}, "on_each_pair's_order": {"agree": 6, "disagree": 0}, "mean_difference": 6.95, "mean_absolute_difference_as_percent_of_the_mean_size": 1.9, "mean_absolute_difference_in_changes_between_members_as_percent_of_their_mean_size": 5.0}, "CCSD(T) against ωB97M-V": {"on_each_member's_sign": {"agree": 4, "disagree": 0}, "on_each_pair's_order": {"agree": 6, "disagree": 0}, "mean_difference": 5.5, "mean_absolute_difference_as_percent_of_the_mean_size": 2.4, "mean_absolute_difference_in_changes_between_members_as_percent_of_their_mean_size": 7.9}}}, {"quantity": "the length of the bond that breaks, in Å", "methods_and_checks": ["Relaxed in PBE0-D3(BJ), in the DFT code. On 33 measured gas-phase bond lengths, PBE0-D3(BJ) is off by a mean of 0.009 Å (0.5%), and passes the marks that were set beforehand."], "members": [{"member": "BCl2(NC4H8)", "PBE0-D3(BJ)": 1.381}, {"member": "AlCl2(NC4H8)", "PBE0-D3(BJ)": 1.746}, {"member": "GaCl2(NC4H8)", "PBE0-D3(BJ)": 1.78}, {"member": "InCl2(NC4H8)", "PBE0-D3(BJ)": 1.981}]}]}